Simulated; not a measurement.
{"formula": "CuZn2GaTe4", "space_group": "I-42m", "property": "band gap", "method": {"name": "HSE06, without phonons or spin–orbit coupling, but for the values that name the coupling", "program": "dft", "known_error": "In our tests on 80 compounds of Cu or Ag, HSE06 missed the measured gap by 0.35 eV on average, and was usually too narrow."}, "notes": ["The change that spin–orbit coupling makes to the gap is from HSE06 made self-consistent with it.", "Coordinates of k are in the reciprocal axes of the conventional cell."], "values": {"band_gap_eV": 1.77, "gap_type": "direct", "valence_top_at": "Γ", "conduction_bottom_at": "Γ", "least_direct_gap_eV": 1.77, "band_gap_with_spin_orbit_eV": 1.51, "least_direct_gap_with_spin_orbit_eV": 1.51}, "structure": {"cell": {"a": 6.043, "c": 12.049}, "sites": [["Cu", "2a", 0, 0, 0], ["Zn", "4d", 0, 0.5, 0.25], ["Ga", "2b", 0, 0, 0.5], ["Te", "8i", 0.245, 0.245, 0.1228]], "relaxed_in": "r²SCAN+rVV10", "starting_structure": "a calculated one from the Materials Project"}, "ground_state": {"method": "r²SCAN+rVV10", "program": "dft", "energy_above_hull_meV_per_atom": 5, "band_gap_eV": 1.18, "band_gap_with_spin_orbit_eV": 0.98, "magnetic_order": "none"}, "notes_on_the_results": {"notes": ["The conduction bands are as low at the zone-boundary point k = (0.5, 0.5, 0), to within 0.01 eV."]}, "run_times": {"this_property": ["HSE06 single point with band energies (8 atoms, 75 k-points, bands at 3 k-points): 79 s on 16 vCPUs (AMD EPYC).", "HSE06 single point (8 atoms, 16 k-points): 9 s on 16 vCPUs (AMD EPYC).", "HSE06+SOC single point (8 atoms, 16 k-points): 96 s on 16 vCPUs (Intel Xeon).", "Together these used 49 vCPU-minutes."]}}